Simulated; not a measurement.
{"property": "capture of carriers at a defect's level", "host": "α-Al₂O₃", "formula": "Al2O3", "space_group": "R-3c", "defect": "Hf on a site of Al next to Zr on a site of Al", "symbol": "Hf_Al–Zr_Al", "level": "(+2/+1)", "series": ["Capture at the levels of Hf_Al–Zr_Al in α-Al₂O₃", "Capture at the (+2/+1) level of Hf_Al in α-Al₂O₃, alone and with a neighbouring defect", "Capture at the (+2/+1) level of Zr_Al in α-Al₂O₃, alone and with a neighbouring defect"], "method": "Every value is calculated by DFT, and not measured, in our plane-wave PAW DFT code. Each is under its method's name: the screened hybrid HSE06; DD-r²SCAN, which is r²SCAN with a share of 1/ε∞ = 0.322 of unscreened exact exchange; the middle-range hybrid HISS; or plain r²SCAN, whose gap is too narrow. The cell has 190 sites, on r²SCAN's lattice, with one mean-value k-point and smooth cutoffs centred on 510 eV (HSE06 and HISS) and 540 eV (DD-r²SCAN and r²SCAN). Each charge's start came from a search of many sites, shapes and spins in r²SCAN and HSE06, on an earlier build. HSE06 relaxed those starts. To find two states that a downhill path joins, one charge's structure is then given the other charge and relaxed. Each method relaxed both states at those spins, and followed each along the line through the minima, with closed shells kept unpolarised. Lower electronic states were searched for at both minima's structures, and not at the other points. The points take a looser SCF tolerance than the default, which moved a test's energy by under 0.2 meV. Where the carrier leaves its orbital on the defect, the difference of the two curves is extended as a straight line. Levels have Kumagai and Oba's correction (Phys. Rev. B 89, 195205), and count from that method's own band edges. The ions beyond the cell are added, as a second vibration that a point charge displaces, to the relaxation energies, Huang–Rhys factors, light, barriers and cross-sections. Cross-sections follow Alkauskas, Yan and Van de Walle (Phys. Rev. B 90, 075202), on each method's anharmonic curves. All take HSE06's electron–phonon coupling with the bands within 26 meV of the edge, uncorrected for the cell's charge, and a point charge's Sommerfeld factor at HSE06's harmonic mean mass. That analysis is by our own code. There is no spin–orbit coupling, dispersion term, vibrational entropy or narrowing of the gap by vibrations.", "lab_check": {"result": "This kind missed most of the marks that were set before it was compared with measurements. Only its levels passed. The figures are HSE06's, mostly for Si, Ge and GaN, and no gate oxide or silicon nitride was checked.", "levels": "Passed in HSE06 and DD-r²SCAN, and missed in the other two. 55 of 57 were found, and missed by 0.13 eV on average (10% of the gap), and by up to 0.67. DD-r²SCAN's missed by 0.13, HISS's by 0.18 and r²SCAN's by 0.28. Differences within a host missed by 0.14 eV, which is 90% of their mean size, though those over 0.2 eV had the right sign in 93% of pairs. The only three in oxides (Ga₂O₃ and ZnO) were all about 0.4 eV too shallow (34 to 71% of their depth). HSE06's gaps of GaN and AlN are 8% too narrow, and the other hybrids' 5 to 16% too wide. Oxides' gaps may be further off.", "relaxation_energies": "Missed. 20 were too large by 0.17 eV on average (53% of the measured mean), as an offset and not a factor, and the other hybrids' were larger still. In GaN about 0.07 eV of that comes from how the measured ones are defined. Changes within a host were good to 28%, and those over 0.1 eV had the right sign in 96% of pairs. Ten phonon energies were 37% too low, largely as they leave out the ions beyond the cell.", "light": "Missed. All 16 energies were too low, by 0.45 eV on average (17%; DD-r²SCAN's missed by 12% and HISS's by 11%) and by up to 1.3 in ZnO, though changes over 0.2 eV within a host all had the right sign. Ten widths in GaN were within 11% on average, but their order was unreliable.", "cross_sections": "Missed badly. 30 of 44 got a value. The 16 that release under three times their relaxation energy were off by a median factor of 10, and by up to 10⁵. The other 14 were off by a median factor of about 6,000, and by up to 10¹⁰ or more, nearly all too low, as were all 7 at attractive centres.", "barriers": "Missed. The cross-sections' own had a value for only 11, which missed by 0.02 eV on average, or as much as their size. Of the 16 classical barriers on the curves, 8 were under 0.1 eV, and the rest were 0.12 to 2.3 eV. So a high barrier or a small cross-section here doesn't show that the real capture is slow."}, "known_error": "A random sample, of 69 levels of 25 defects, was repeated in HSE06 in a cell about twice as large, at one k-point. In gaps over 2 eV the levels moved by 0.3% of the gap on average, the relaxation energies by 1.5% of their mean and the barriers by 5% of theirs. In narrower gaps those were 1.3%, 7% and 27%, the last mostly in a few cases. Cross-sections typically moved under twofold, but at worst by over 10⁵ (in Ge). By the later, fuller set of those repeats, about one in nine distances between the minima, and one in seven Huang–Rhys factors, moved by 10% or more. Searching 26 crossings in all coordinates changed their barriers by about 20% of their mean, and lowered 5 by over 0.1 eV. In a small cell, VASP's HSE06 repeated 172 sums of the two relaxation energies to 0.3% of their mean in the wider gaps, and to 0.5% in the narrower. In one more it ended in another electronic state, and was 55% higher. A barrier that rests on an extended curve is rough. Searching 61 defects again, with three times the random moves, found a lower state at 7 of their 183 stable charges (4%).", "definitions": "Q is the mass-weighted distance along the straight line from the higher charge's minimum (x = 0) to the lower's (x = 1). A charge's relaxation energy is its energy at the other's structure above its own minimum. Its phonon energy is from the cell's curvature along Q about that minimum, and its Huang–Rhys factor counts the phonons in its relaxation. A barrier on the curves is the least classical energy at which the two states meet, with the carrier at its band's edge. Tunnelling or a crossing off the line can make a real activation energy far lower, and a repulsive centre's field adds to it. Marcus's is (released − λ)²/4λ, for the mean relaxation energy λ, where the two are within twofold. A capture is inverted if it releases more than the final charge's relaxation energy. Light's energies are vertical ones, between the level and that band's edge. They're given where they lie in the gap and both charges keep the carrier on the defect, and don't show that it glows. A width is at half height, for a Gaussian. It takes one vibration along the line for all those in the cell, and so is narrower than they would give wherever soft and stiff ones both take part. A cross-section is for direct capture by many phonons alone, into one final structure, and is the coefficient over √(3kT/m), with the density-of-states mass. It leaves out capture through excited or hydrogen-like states, other vibrations, Auger capture and light, so a real one can be far larger. The carrier is taken to be in its band, though many oxides trap holes by themselves. A host's atom between the sites, with an empty site beside it, has sometimes just swung aside by about 1 Å, with its bonds whole. A small v is a vacancy.", "notes_with_values_in_HSE06_unless_they_name_another_method": ["Some of these results are doubtful; see the notes after them."], "band_gap_eV": {"HSE06": 8.11, "DD-r²SCAN": 10.15, "HISS": 9.45, "r²SCAN": 7.15}, "level_above_valence_band_eV": {"HSE06": 5.12, "DD-r²SCAN": 6.14, "HISS": 5.77, "r²SCAN": 4.28}, "distance_between_the_minima_u½Å": {"HSE06": 2.5, "DD-r²SCAN": 2.55, "HISS": 2.5, "r²SCAN": 2.55}, "longest_move_of_an_atom_Å": {"HSE06": 0.16, "DD-r²SCAN": 0.15, "HISS": 0.15, "r²SCAN": 0.17}, "part_of_each_relaxation_energy_from_ions_beyond_the_cell_eV": 0.39, "states": [{"charge": 2, "net_spin_μB": 0, "structure_in_HSE06": "One Hf lies on a 6-fold site of Al, with 6 O at 1.96 to 2.14 Å. One Zr lies on a 6-fold site of Al, with 6 O at 1.96 to 2.18 Å. Those two atoms are 3.04 Å apart.", "relaxation_energy_eV": {"HSE06": 1.51, "DD-r²SCAN": 1.61, "HISS": 1.59, "r²SCAN": 1.48}, "phonon_energy_meV": {"HSE06": 38, "DD-r²SCAN": 39, "HISS": 39, "r²SCAN": 36}, "Huang_Rhys_factor": {"HSE06": 33.0, "DD-r²SCAN": 35.0, "HISS": 34.0, "r²SCAN": 33.0}}, {"charge": 1, "net_spin_μB": 1, "structure_in_HSE06": "One Hf lies on a 6-fold site of Al, with 6 O at 2.01 to 2.14 Å. One Zr lies on a 6-fold site of Al, with 6 O at 2.02 to 2.18 Å. Those two atoms are 2.76 Å apart.", "relaxation_energy_eV": {"HSE06": 1.41, "DD-r²SCAN": 1.49, "HISS": 1.47, "r²SCAN": 1.39}, "phonon_energy_meV": {"HSE06": 40, "DD-r²SCAN": 41, "HISS": 41, "r²SCAN": 39}, "Huang_Rhys_factor": {"HSE06": 29.0, "DD-r²SCAN": 30.0, "HISS": 30.0, "r²SCAN": 29.0}}], "electron_capture": {"reaction": "Hf_Al–Zr_Al(+2) + e⁻ → Hf_Al–Zr_Al(+1)", "centre": "attractive", "energy_released_eV": {"HSE06": 3.0, "DD-r²SCAN": 4.0, "HISS": 3.67, "r²SCAN": 2.87}, "barrier_rests_on_an_extended_curve_in": "HSE06, DD-r²SCAN and r²SCAN", "Marcus's_barrier_eV": {"HSE06": 0.4, "DD-r²SCAN": 0.97, "HISS": 0.75, "r²SCAN": 0.36}, "emitted_light_eV": {"HSE06": 1.58, "DD-r²SCAN": 2.51, "HISS": 2.2, "r²SCAN": 1.48}, "its_width_at_0_K_eV": {"HSE06": 0.64, "DD-r²SCAN": 0.65, "HISS": 0.65, "r²SCAN": 0.63}, "absorbed_light_that_frees_the_carrier_eV": {"HSE06": 4.5, "DD-r²SCAN": 5.61, "HISS": 5.26, "r²SCAN": 4.35}, "doubts_on_the_cross_section": "An attractive centre often captures much faster through its hydrogen-like states.", "direct_multiphonon_cross_section_at_300_K_cm²": {"HSE06": 2.8e-17, "DD-r²SCAN": 8.1e-23, "HISS": 1.1e-20, "r²SCAN": 8e-17}, "its_range_among_the_hybrids_in_decades": 5.5, "in_HSE06": {"coupling_eV_per_u½Å": 0.077, "coupling_taken_at": "Hf_Al–Zr_Al(+1)", "Sommerfeld_factor_at_300_K": 20.0, "coefficient_at_300_K_cm³_per_s": 5.4e-10, "cross_section_cm²": {"150 K": 1.9e-17, "450 K": 7e-17}, "its_activation_energy_near_300_K_eV": 0.04}}, "hole_capture": {"reaction": "Hf_Al–Zr_Al(+1) + h⁺ → Hf_Al–Zr_Al(+2)", "centre": "repulsive", "energy_released_eV": {"HSE06": 5.12, "DD-r²SCAN": 6.14, "HISS": 5.77, "r²SCAN": 4.28}, "barrier_on_the_curves_eV": {"HSE06": "over 2.5", "DD-r²SCAN": "over 2.5", "HISS": "over 2.5"}, "Marcus's_barrier_eV": {"HSE06": 2.29, "DD-r²SCAN": "over 2.5", "HISS": "over 2.5", "r²SCAN": 1.41}, "emitted_light_eV": {"HSE06": 3.61, "DD-r²SCAN": 4.53, "HISS": 4.18, "r²SCAN": 2.8}, "its_width_at_0_K_eV": {"HSE06": 0.69, "DD-r²SCAN": 0.71, "HISS": 0.71, "r²SCAN": 0.68}, "absorbed_light_that_frees_the_carrier_eV": {"HSE06": 6.53, "DD-r²SCAN": 7.64, "HISS": 7.25, "r²SCAN": 5.67}, "doubts_on_the_cross_section": "In HSE06 the capture releases over three times its relaxation energy, where one vibration gives far too little, and other routes usually take over. The coupling along the line is very weak, as it is where symmetry forbids it, so other vibrations, or a band just past the edge, may carry the capture.", "direct_multiphonon_cross_section_at_300_K_cm²": {"HSE06": "under 1e-24", "DD-r²SCAN": "under 1e-24", "HISS": "under 1e-24", "r²SCAN": "under 1e-24"}, "in_HSE06": {"coupling_eV_per_u½Å": 0.0028, "coupling_taken_at": "Hf_Al–Zr_Al(+2)", "Sommerfeld_factor_at_300_K": 0.0013}}, "agreement_between_methods": {"the_level_lies": {"in the gap's upper half": "HSE06, DD-r²SCAN, HISS and r²SCAN"}, "the_lower_barrier_on_the_curves_is": {"the electron's": "HSE06, DD-r²SCAN, HISS and r²SCAN"}, "the_electron's_capture_is": {"inverted": "HSE06, DD-r²SCAN, HISS and r²SCAN"}, "the_hole's_capture_is": {"inverted": "HSE06, DD-r²SCAN, HISS and r²SCAN"}, "range_of_λ_among_the_hybrids_as_percent_of_its_mean": 6}, "atoms_in_HSE06": {"orbital_that_takes_the_carrier": "By Löwdin's projections at x = 0.5 and one k-point, which can make like atoms differ, it has 51% on Zr1 (mostly d) and 24% on Hf1 (mostly d), and 0% on the half of the atoms that is furthest from the defect.", "bonds_and_near_distances_that_change_most_Å_from_+2_to_+1": ["Hf1–Zr1 3.04 → 2.76", "O1–Zr1 1.958 → 2.019", "O2–Zr1 1.958 → 2.019", "O3–Zr1 1.958 → 2.019", "Al2–O8 1.909 → 1.862", "Al1–O7 1.909 → 1.862", "O9–Al3 1.909 → 1.862"], "columns": "atom | place at x = 0, in Å from the defect's middle | move to x = 1, in Å | moments at x = 0 and 1, in μB | Bader charges likewise", "nearest_atoms": ["Hf1 | 0.00 0.00 1.52 | 0.00 0.00 -0.12 | 0.00 0.26 | 2.73 2.54", "Zr1 | 0.00 0.00 -1.52 | 0.00 0.00 0.16 | 0.00 0.44 | 2.70 2.36", "O1 | -1.01 1.55 -2.15 | -0.02 -0.01 -0.01 | 0.00 0.02 | -1.58 -1.62", "O2 | -0.84 -1.65 -2.15 | 0.02 -0.01 -0.01 | 0.00 0.02 | -1.58 -1.62", "O3 | 1.85 0.10 -2.15 | 0.00 0.02 -0.01 | 0.00 0.02 | -1.58 -1.62", "O7 | 0.77 -1.33 0.03 | 0.06 -0.11 0.02 | 0.00 0.04 | -1.56 -1.58", "O8 | 0.77 1.33 0.03 | 0.07 0.10 0.02 | 0.00 0.04 | -1.56 -1.58", "O9 | -1.54 0.00 0.03 | -0.12 0.01 0.02 | 0.00 0.04 | -1.56 -1.58", "Al1 | 2.48 -1.43 0.88 | 0.01 -0.01 0.02 | 0.00 0.01 | 2.59 2.59", "Al2 | 0.00 2.86 0.88 | 0.01 0.01 0.02 | 0.00 0.01 | 2.59 2.59", "Al3 | -2.48 -1.43 0.88 | -0.02 0.00 0.02 | 0.00 0.01 | 2.59 2.59"]}, "curves_in_HSE06": {"columns": "x | Q in u½Å | the cell's energy in eV above its own minimum, of Hf_Al–Zr_Al(+2) | of Hf_Al–Zr_Al(+1). Brackets mark a point that the curve leaves out, as one charge's electrons are changing their state there or before it, and a dash one that wasn't obtained.", "points": ["-1.62 | -4.05 | 2.599 | –", "-1.18 | -2.95 | 1.395 | –", "-0.76 | -1.91 | 0.594 | (2.687)", "-0.36 | -0.90 | 0.135 | 1.779", "0.00 | 0.00 | 0.000 | 1.018", "0.25 | 0.63 | 0.067 | 0.596", "0.50 | 1.25 | 0.271 | 0.275", "0.75 | 1.88 | 0.618 | 0.072", "1.00 | 2.50 | 1.112 | 0.000", "1.35 | 3.39 | 2.069 | 0.156", "1.69 | 4.22 | 3.259 | 0.617", "2.02 | 5.06 | 4.720 | 1.416", "2.36 | 5.90 | 6.493 | 2.617"]}, "host_crystal": {"primitive_cell_Å": ["-4.7596 0.0000 0.0000", "2.3798 -4.1219 0.0000", "-2.3798 1.3740 4.3321"], "supercell_matrix": [[-2, -3, -1], [0, 2, -1], [3, 0, -1]], "nearest_image_Å": 12.7, "means_over_directions_in_r²SCAN": {"optical_permittivity": 3.1, "static_permittivity": 10.1, "mean_longitudinal_optical_phonon_meV": 108}, "masses_of_one_band_and_valley_in_HSE06": {"electron": {"density_of_states": 0.38, "harmonic_mean": 0.38}, "hole": {"density_of_states": 2.1, "harmonic_mean": 0.9}}}, "notes_on_the_results": {"notes_with_values_in_HSE06_unless_they_name_another_method": ["In the search for starts this pair at +2 lay above its separated parts at every Fermi level, so there it isn't bound, and would last only while they can't move."]}, "run_times": ["HSE06 relaxation and search for lower electronic states in our DFT code, 3 runs (190 atoms): 22 to 28 s each on one H100.", "HSE06 in our DFT code: both charges' relaxations, the points of both curves, and the searches for lower electronic states (190 atoms): 174 s on one H100.", "HSE06 relaxation of the perfect supercell, and band edges in the primitive cell, in our DFT code (190 atoms): 22 s on one H200.", "HSE06 electron–phonon couplings with the band edges in our DFT code (190 atoms): 113 s on one H100.", "DD-r²SCAN in our DFT code: both charges' relaxations, the points of both curves, and the searches for lower electronic states (190 atoms): 242 s on one H100.", "DD-r²SCAN relaxation of the perfect supercell, and band edges in the primitive cell, in our DFT code (190 atoms): 14 s on one H200.", "HISS in our DFT code: both charges' relaxations, the points of both curves, and the searches for lower electronic states (190 atoms): 245 s on one H100.", "HISS relaxation of the perfect supercell, and band edges in the primitive cell, in our DFT code (190 atoms): 28 s on one H200.", "r²SCAN in our DFT code: both charges' relaxations, the points of both curves, and the searches for lower electronic states (190 atoms): 868 s on 32 vCPUs (AMD EPYC 9755).", "r²SCAN relaxation of the perfect supercell, and band edges in the primitive cell, in our DFT code (190 atoms): 12 s on 32 vCPUs (AMD EPYC)."]}